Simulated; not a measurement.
{"formula": "Ca2RhSn6", "space_group": "Amm2", "property": "plasma frequency and Fermi velocity", "method": {"name": "r²SCAN", "program": "The DFT code and BoltzTraP2 26.3.1", "known_error": "In our tests on 28 metals, its plasma frequencies missed the measured ones by 13% in the median and were mostly too high, most of all in the magnets Fe and FeSn, at 1.7 and 2.6 times the measured."}, "notes": ["BoltzTraP2 interpolated the bands from 1023 irreducible k-points. The sums over the Fermi surface are at 300 K, without spin–orbit coupling. The plasma frequency is Drude's, unscreened. All electrons are taken to have one mean free path λ, which isn't calculated. Correlations that make electrons heavier are left out.", "The remaining notes are on the crystal's structure and ground state.", "r²SCAN puts grey tin, the reference for Sn, about 0.1 eV per atom too far below white tin, the metal (against the real difference in Mehl et al., arXiv:2010.07168). So a metal's formation energy can be about 0.1 eV too high for each Sn atom, as our fit to measured intermetallics also finds, with a wide scatter. That changes its energy above the hull only where elemental Sn is a competing phase."], "structure": {"cell": {"a": 4.488, "b": 4.403, "c": 24.456}, "sites": [["Ca", "2a", 0, 0, 0], ["Ca", "2a", 0, 0, 0.3355], ["Rh", "2b", 0.5, 0, 0.5543], ["Sn", "2a", 0, 0, 0.6112], ["Sn", "2a", 0, 0, 0.7293], ["Sn", "2b", 0.5, 0, 0.1127], ["Sn", "2b", 0.5, 0, 0.2313], ["Sn", "2b", 0.5, 0, 0.449], ["Sn", "2b", 0.5, 0, 0.8752]], "relaxed_in": "r²SCAN", "starting_structure": "a calculated one from the Alexandria database"}, "values": {"plasma_frequency_eV": 4.36, "rms_fermi_velocity_1e5_m_per_s": 6.12, "resistivity_times_mean_free_path_1e-16_ohm_m2": 17.5, "lowest_plasma_frequency_eV": 2.49, "highest_plasma_frequency_eV": 5.1, "resistivity_times_mean_free_path_along_best_axis_1e-16_ohm_m2": 13.0, "resistivity_times_mean_free_path_along_worst_axis_1e-16_ohm_m2": 46.4}, "ground_state": {"method": "r²SCAN", "program": "dft", "energy_above_hull_meV_per_atom": 84, "magnetic_order": "none"}, "notes_on_the_results": {"notes": ["The plasma frequency is 5.10 eV along a, 4.99 along b and 2.49 along c, with a root mean square of 4.36. On their own k-mesh, these sums have 0.52 states per eV and atom at the Fermi level.", "The resistivity times λ is 13.0 × 10⁻¹⁶ Ω m² along a, 13.6 along b and 46.4 along c, with a harmonic mean of 17.5."]}, "run_times": {"this_property": ["r²SCAN single point with band energies, 7 runs (9 atoms, 243 k-points): from 16 s (bands at 417 k-points) to 68 s (bands at 1,023 k-points) on 16 vCPUs, summing to 3.6 min.", "BoltzTraP2, band interpolation and Boltzmann transport, 4 runs (9 atoms, 6 bands): from 8 s (85 irreducible k-points) to 18 s (1,023 irreducible k-points) on 4 vCPUs (AMD EPYC), summing to 45 s.", "Together these used 60 vCPU-minutes."]}}